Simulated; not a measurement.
{"film": "amorphous In–Ga–Zn oxide (In:Ga:Zn = 5:1:6)", "defect": "an oxygen vacancy", "method": "Plane-wave PAW DFT in VASP 6.6.1, with the potentials In_d, Ga_d_GW, Zn, O and H, at 450 eV, in a periodic amorphous cell of about 72 metal atoms, made self-consistent at the one k-point (¼, ¼, ¼). Each run begins with a rough one in PBEsol, which in a charged cell gives a BRMIX warning, as it starts from neutral atoms. Every run is a single point at a structure that r²SCAN relaxed in our DFT code, in a cell that a learned potential had quenched. A defect's structure is a minimum from a search about one site. It needn't be the lowest there, nor its charge the stable one. The cell has one defect for about 100 O, and a uniform background cancels any charge. Its O are matched to the perfect film's by the least movement, which also names any vacant site, and a distance from the defect is from the nearest of that site and its H. r²SCAN and LAK are meta-GGAs, and HSE06 is a screened hybrid. A quadrupole coupling, as NMR sees it, is C_Q = eQV_zz/h, where V_zz is the largest principal value in size of the electric field gradient at the nucleus, with the atoms at rest and no spin. η is that tensor's asymmetry, from 0 to 1, and near 1 the sign of C_Q means little. Q is 2.85783 for ²H, −25.58 for ¹⁷O, 772 for ¹¹⁵In, 107 for ⁷¹Ga and 122 for ⁶⁷Zn, in mb (Pyykkö, Mol. Phys. 116, 1328, 2018), the last good to 8%. The cores are frozen, so their polarisation is left out. The atoms described are any H, any hydroxyl's O, the nearest metal to any H on metal and, where electrons are trapped, the nearby metal or pair of metals whose spheres gain most s electrons in r²SCAN. Beside an H, those must also match the metals that hold the electrons in our DFT code. If that leaves no O or no metal, the most changed one is added, which is that within 4 Å whose 1s level the defect moves most, up or down. In, Ga and Zn count as bonded to O within 2.65, 2.35 and 2.5 Å, and to H within 2.45, 2.2 and 2.25, and H to O within 1.3.", "film's_making": "The film is modelled by 7 cubic, periodic and stoichiometric cells of 162 atoms, with no surface and no hydrogen of their own. A learned potential cooled each from a melt, at 10 K/ps from 1,900 to 700 K, at no pressure. 1 more of this film's cells was dropped for beginning to crystallise. r²SCAN relaxed the cells to zero pressure, though a cube keeps a shear stress of about 1 GPa, and aged them: it put a vacancy (neutral, and +2) or a proton at each O, or a hydride beside each metal atom, relaxed, undid that and relaxed again, and kept any form that was over 0.04 eV lower with no O–O or metal–metal bond. A wider search can still find lower ones. A sputtered or ALD film isn't made so, and its structure may differ.", "known_errors": "Against PySCF's r²SCAN with all electrons in 11 small molecules, the gradients at In, Ga and Zn were on average 10 to 12% too small with the usual potentials, and 2 to 4% with semicore ones, which free the next s and p shells. With either they were about 4% too small at O, and 3% too large at H. In four cells of amorphous InGaZnO₄, semicore potentials raised In's by 10%, Ga's by 9% and Zn's by 4%. No value here is corrected for that. In five defects' cells with the usual potentials, a cutoff of 600 eV or four k-points moved an element's in r²SCAN by under 1% on average. No larger cell was tried, and no second code has repeated a film.", "lab_check": "Against seven measured couplings of Zn, Ga and O in crystalline oxides and hydroxides, r²SCAN's median miss was 20%, which misses our bar of 15%, LAK's 20% and HSE06's 18%. r²SCAN's were 20 to 26% too small at three Ga, 43% at the one Zn, and up to 17% too large at three O. With semicore potentials, which we tried afterwards, its median miss was 18%. We found none at In or H, or in a film.", "series": "Quadrupole couplings: oxygen vacancies in amorphous In–Ga–Zn oxide (In:Ga:Zn = 5:1:6)", "cell": {"name": "cell 4, site 81", "atoms_with_no_defect": "In30 Ga6 Zn36 O90", "side_Å": 12.75, "film's_density_g/cm³": 6.14}, "charge": "+2", "metals_about_the_vacant_site_in_the_perfect_film": "In2Zn2", "atoms_within_4_Å_of_the_defect_or_described_below,_by_their_numbers_in_this_cell,_xyz_in_Å": "the vacant site: 0.00 0.00 0.00; O 146: -1.04 0.80 -1.21; In 1: 1.19 -1.72 1.31; O 120: 1.58 0.20 1.98; Zn 43: -1.23 2.24 0.09; Zn 64: 1.80 1.80 0.58; Zn 62: -1.97 -0.31 1.69; In 20: 0.56 0.58 -2.55; O 104: 1.88 1.81 -1.39; O 92: -0.64 -2.70 1.35; O 109: 1.09 -1.53 -2.56; O 147: 2.59 -1.91 -0.21; O 74: 0.40 3.13 0.78; O 103: -2.51 1.59 1.44; O 145: -1.02 -0.64 3.26; Zn 71: 0.43 0.66 3.53; O 96: -3.37 -1.13 0.72; In 12: -2.70 0.39 -2.44; Zn 48: 3.61 -0.31 -0.82; O 100: -1.09 -0.46 -3.68; O 82: 3.67 1.09 0.72", "about_this_form": ["A wider search in r²SCAN has since found a lower form at this site and charge."], "nuclei": [{"nucleus": "¹⁷O of atom 120", "is": "the most changed O within 4 Å", "neighbours_(and_how_many_O_each_metal_has)": "Zn at 1.98 Å (4 O), In at 2.07 Å (4 O), Zn at 2.09 Å (4 O), Zn at 2.13 Å (4 O)", "from_the_defect_Å": 2.54, "in_the_perfect_film": "Zn at 1.95 Å (4 O), Zn at 1.95 Å (4 O), In at 2.12 Å (5 O), Zn at 2.14 Å (5 O)", "moved_from_there_Å": 0.25, "in_the_perfect_film_in_r²SCAN": {"C_Q_MHz": -2.47, "η": 0.41}, "C_Q_MHz": {"r²SCAN": -3.55, "LAK": -3.36, "HSE06": -3.76}, "η": {"r²SCAN": 0.54, "LAK": 0.65, "HSE06": 0.48}}, {"nucleus": "⁶⁷Zn of atom 62", "is": "the most changed metal within 4 Å", "neighbours": "O at 1.87, 1.89 and 1.99 Å; nearest metal Zn at 2.66 Å", "from_the_defect_Å": 2.62, "in_the_perfect_film": "O at 1.98, 1.99, 2.02 and 2.08 Å; nearest metal Zn at 2.78 Å", "moved_from_there_Å": 0.6, "in_the_perfect_film_in_r²SCAN": {"C_Q_MHz": 12.6, "η": 0.06}, "C_Q_MHz": {"r²SCAN": 47.6, "LAK": 48.4, "HSE06": 48.4}, "η": {"r²SCAN": 0.58, "LAK": 0.57, "HSE06": 0.62}}], "other_atoms_within_4_Å": {"columns": "the atom (and its neighbours), its distance from the defect in Å, C_Q in MHz in the perfect film in r²SCAN, the same here in r²SCAN, LAK and HSE06, and η here in r²SCAN", "rows": ["O 146 (In2Zn, was In2Zn2) 1.79 1.17 3.53 3.11 3.82 0.10", "In 1 (4 O, was 5 O) 2.47 200 389 381 414 0.52", "Zn 43 (4 O) 2.56 18.4 13.7 13.9 14.1 0.35", "Zn 64 (4 O, was 5 O) 2.61 17.6 34.3 35.0 34.9 0.45", "In 20 (5 O, was 6 O) 2.67 174 287 282 303 0.58", "O 104 (InGaZn) 2.95 -4.79 5.01 4.77 5.19 0.69", "O 92 (In3) 3.08 3.46 -3.34 -3.21 -3.47 0.95", "O 109 (In4) 3.18 3.66 3.72 3.49 3.92 0.58", "O 147 (In2Zn2) 3.23 3.20 3.46 3.22 3.60 0.64", "O 74 (InZn3) 3.25 3.53 3.39 3.20 3.51 0.61", "O 103 (Zn4) 3.30 -2.85 -2.45 -2.35 -2.52 0.96", "O 145 (InZn3) 3.48 -1.14 1.13 1.10 1.21 0.22", "Zn 71 (4 O) 3.61 13.2 -13.7 -14.0 -14.4 0.55", "O 96 (InZn3) 3.63 -2.45 -2.96 -2.73 -3.14 0.87", "In 12 (5 O) 3.66 229 150 146 159 0.42", "Zn 48 (4 O) 3.71 15.7 14.2 14.7 14.6 0.49", "O 100 (In3Ga) 3.86 -2.19 -2.00 -1.91 -2.07 0.90", "O 82 (InZn3) 3.89 3.39 2.53 2.26 2.70 0.46"]}, "run_times": ["r²SCAN ground state, with core levels and field gradients, in VASP, 2 runs (161 to 162 atoms): 558 to 647 s each on 16 vCPUs (AMD EPYC).", "LAK ground state, with core levels and field gradients, in VASP (161 atoms): 802 s on 16 vCPUs (AMD EPYC).", "HSE06 ground state, with core levels and field gradients, in VASP (161 atoms): 2,319 s on 16 vCPUs (AMD EPYC)."]}